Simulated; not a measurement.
{"formula": "MgV4O10", "space_group": "Pmm2", "property": "Bader charges", "method": {"name": "r²SCAN+U (U = 1 eV on V), with Bader's analysis of the density", "program": "our DFT code", "known_error": "In our tests on over 100 crystals, our DFT code's and VASP's mean charges of an element differed by 0.01 e in the median, and by about 0.3 e at most, in perchlorates, where our DFT code's match a calculation with all the electrons."}, "notes": ["Sites are numbered by element in the order of the structure's list, and are given only where an element's atoms differ by 0.05 e or more.", "A Bader charge is not an oxidation state: in a salt it's usually smaller, and in an alloy it also counts how the atoms share the space.", "Our own script averages the atoms' charges, and gives any maximum of the density on a bond between two like atoms of a non-metal or metalloid to those atoms.", "The remaining notes are on the crystal's structure and ground state.", "r²SCAN+U can choose the wrong magnetic order, or give one to a crystal that really has none.", "A U can give moments to a compound with one d electron that really has none, as it does the metal SrVO₃, and VO₂, whose ions really pair."], "values": {"mean_charges_e": {"Mg": 1.79, "V": 2.23, "O": -1.07}, "charges_of_unlike_sites_e": {"V1": 2.33, "V2": 2.13, "O1": -0.99, "O2": -1.34, "O3": -1.25, "O4": -0.75, "O5": -1.06, "O6": -1.13}, "mean_basin_volumes_Å3": {"Mg": 5.5, "V": 7.4, "O": 14.7}}, "structure": {"cell": {"a": 3.497, "b": 11.318, "c": 4.671}, "sites": [["Mg", "1a", 0, 0, 0], ["V", "2g", 0, 0.3481, 0.1614], ["V", "2h", 0.5, 0.1529, 0.4155], ["O", "1b", 0, 0.5, 0.2568], ["O", "1c", 0.5, 0, 0.2438], ["O", "2g", 0, 0.1726, 0.2543], ["O", "2g", 0, 0.3461, 0.8241], ["O", "2h", 0.5, 0.1201, 0.7577], ["O", "2h", 0.5, 0.3211, 0.2888]], "relaxed_in": "r²SCAN+U (U = 1 eV on V)", "starting_structure": "a calculated one from the Alexandria database"}, "ground_state": {"method": "r²SCAN+U", "program": "our DFT code", "energy_above_hull_meV_per_atom": 87, "magnetic_order": "antiferromagnetic"}, "notes_on_the_results": {"notes": ["The remaining notes are on the crystal's structure and ground state.", "Another structure of this formula, one from the Materials Project in space group P-1, lies 67 meV per atom below the crystal."]}, "run_times": {"this_property": ["Our DFT code, r²SCAN+U single point with Bader charges (30 atoms, 96 k-points, spin-polarised): 40 s on 16 vCPUs (AMD EPYC)."]}}